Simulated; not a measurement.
{"step": "HfCp2NCl* + H* → HfCp2N* + HCl*", "abbreviations": {"Cp": "cyclopentadienyl, C5H5"}, "face": "HfN(100)", "about": "Part of a network of reactions for the thermal atomic layer deposition of HfN on itself. The slab was cut from the crystal at rev-vdW-DF2's lattice (a = 4.529 Å), and is 6.9 Å thick, with its lowest 50% of atoms held and Hf and N outermost. In rev-vdW-DF2 it had the lowest surface energy of 6 endings with the film's own formula, of 6 low-index faces that aren't polar, each in its smallest cell. In rev-vdW-DF2's tests of this slab with Cl, CO and an adatom, a finer k-mesh than the energies' moved an energy of adsorption by up to 0.02 eV (1.1%), a wider cell (where the site was the same) by 0.01 eV (0.6%), and more held layers by 0.07 eV (3.0%), where the percentages are of those energies' mean size. Its low work function can bring the program's warning of density in the vacuum, but 7.5 Å more vacuum moved the energies of NH₃, NH₂ and Br by at most 0.001 eV (0.1% of their binding). Vibrations are taken on a rigid slab, so by the reduced mass the stretch of a bond to one of its N, other than H's, can be a quarter or more too low.", "method": "Plane-wave PAW DFT in our DFT code. rev-vdW-DF2 made the structures and vibrations, from starts that learned potentials proposed, and r²SCAN+rVV10, optB88-vdW and RPBE are single points on those structures. optB88-vdW is close kin to rev-vdW-DF2, so their agreement shows little, and RPBE has no dispersion, so it binds large fragments too weakly. A star marks what is adsorbed. Each fragment is alone in its cell on a clean face, where a film that grows is crowded and rough. Energies are electronic, with no zero-point energy unless they say so. The slab is Hf60N60, with its lowest 60 atoms held, in a cell of 1.54 nm² by 27.5 Å, with a dipole correction. Its k-mesh is 2×2 shifted for structures and 3×3 shifted for energies, which are extrapolated from a Gaussian smearing of 0.2 eV. Each energy had a search for lower electronic states. rev-vdW-DF2's also tested for a magnet, and the other methods have spin only where it found one. Wavenumbers are with the slab held still, so by the reduced mass the stretch of a bond to one of its atoms is too low, by up to about half where that atom is much the lighter. Reactants and products are each at their lowest found, and apart, from runs that aren't among those timed here. Atoms count as bonded within 1.22 times the sum of their covalent radii plus 0.1 Å, and hollows of different stacking aren't told apart.", "search": "The learned potential PET-MAD began 18 scans and 40 guesses with the bonds half made, and refined the lowest, which it also tried at 24 other places. Another learned potential climbed from 32 copies of the lowest tops. DFT tried 2 of the lowest paths, and a lower one may exist. Moves between sites and conformers are taken to be faster than the step. One calculator jumped between all these structures, which is the likely cause of any warning on its trajectory's energy.", "known_errors": ["Against 15 barriers of small molecules on Ru, Rh, Ir and NiAl, derived from measurements (three are those of functionals that match molecular beams, one of them RPBE), the mean absolute error was 0.41 eV (46% of the mean size) in rev-vdW-DF2, 0.50 (55%) in r²SCAN+rVV10, 0.35 (39%) in optB88-vdW and 0.16 (18%) in RPBE. On average rev-vdW-DF2 put the 7 from the gas 0.56 eV (77%) too low, the 5 splittings on the surface 0.29 eV (31%) too low and the 3 recombinations 0.28 eV (22%) too high. In rev-vdW-DF2, 29 differences between them of over 0.2 eV (0.87 on average) were 58% off, and 86% had the right sign. So rev-vdW-DF2 missed our pass mark (0.2 eV and 25%, with differences under 50% off and 85% right in sign). RPBE met it. Trends between faces are barely tested. No measured case had a halogen, a precursor or a large ligand, or was on Mo or a silicide.", "In all 26 whole reactions that were checked against tabulated enthalpies (of metal halides, carbonyls and RuO₄), all four methods put the way from the gaseous precursor to the film too far uphill, by a mean 1.6 to 1.9 eV a molecule (47% to 57% of the mean size). Their spread doesn't show this error, and how it's shared among the steps is unknown.", "A random 162 steps were searched again on PET-MAD alone, about three times as hard and from another seed. In rev-vdW-DF2 its top was over 0.1 eV lower (about 14% of a typical barrier) in 24, and that much higher in 11. Only 10 of the lower ones were converged saddles that lead to the products, and those were at most 0.5 eV lower.", "As a test of the program alone, VASP made r²SCAN+rVV10 single points on the same structures for 1099 steps of smaller fragments without spin. Its barriers differed from our DFT code's by a mean 0.004 eV (0.6% of their mean size), and by at most 0.03."], "outcome": "On the lowest proposed path DFT couldn't converge this step's saddle, so the barrier is only an estimate, which may be too high or too low. The top is no stationary point: DFT relaxed it with its reacting coordinates held where PET-MAD's path was highest, and with springs on any other bond within the adsorbate that was about to part. Its distances from the slab were held too, as a first relaxation slid away from that point or was otherwise unsound. ", "in_rev-vdW-DF2": {"apart": {"HfCp2NCl*": "Hf to 1 Hf; Cl to 1 Hf; N to 1 Hf", "H*": "H to 1 Hf", "HfCp2N*": "Hf to 4 Hf and 1 N; C to 1 Hf (×3); N to 1 Hf"}, "at_the_top": {"bonds_to_the_slab_Å": {"Hf1–Hf(s)": [3.75], "C20–Hf(s)": [2.52], "H21–Hf(s)": [2.14], "Cl22–Hf(s)": [2.83], "N23–Hf(s)": [1.93]}, "own_bonds_Å": {"Hf1–C2": 2.49, "Hf1–C4": 2.47, "C2–C4": 1.42, "Hf1–C6": 2.5, "C4–C6": 1.43, "Hf1–C8": 2.51, "C6–C8": 1.41, "Hf1–C10": 2.48, "C2–C10": 1.42, "C8–C10": 1.43, "Hf1–C12": 2.46, "Hf1–C14": 2.64, "C12–C14": 1.42, "Hf1–C16": 2.63, "C14–C16": 1.41, "Hf1–C18": 2.48, "C16–C18": 1.42, "Hf1–C20": 2.46, "C12–C20": 1.45, "C18–C20": 1.45, "Hf1–N23": 1.95, "Cl22–H24": 1.34}, "bader_charge_e": -1.18, "bader_charges_e": {"Hf1": 1.86, "C2": -0.12, "C4": -0.19, "C6": -0.15, "C8": -0.16, "C10": -0.17, "C12": -0.2, "C14": -0.12, "C16": -0.12, "C18": -0.19, "C20": -0.34, "Cl22": -0.42, "N23": -1.5}, "work_function_eV": {"clean": 2.87, "with_it": 3.04}, "d_band_centre_of_the_bonded_atoms_when_clean_eV": 1.44, "moment_of_the_cell_μB": 0.83, "largest_move_of_a_slab_atom_Å": 0.5, "wavenumbers_cm-1": "189i 20 28 34 41 43 55 74 86 107 111 147 168 205 222 263 272 279 289 316 359 387 577 601 603 605 674 722 755 759 766 786 798 827 830 835 846 853 857 874 892 947 1000 1003 1030 1047 1052 1053 1064 1116 1129 1202 1245 1291 1347 1357 1360 1406 1409 1418 1423 2164 2706 3072 3116 3125 3127 3131 3140 3141 3146 3158", "structure_Å": "Hf1 0.00 0.00 3.95; C2 -0.40 2.19 5.07; H3 -0.32 3.06 4.43; C4 0.68 1.55 5.75; H5 1.71 1.91 5.79; C6 0.16 0.40 6.41; H7 0.73 -0.29 7.03; C8 -1.22 0.31 6.12; H9 -1.90 -0.46 6.47; C10 -1.57 1.41 5.27; H11 -2.55 1.61 4.87; C12 -0.63 -2.23 3.12; H13 -1.60 -2.33 2.64; C14 -0.33 -2.57 4.46; H15 -1.04 -2.93 5.20; C16 1.04 -2.30 4.69; H17 1.55 -2.43 5.64; C18 1.62 -1.82 3.50; H19 2.67 -1.55 3.36; C20 0.61 -1.86 2.46; H21 0.60 -0.97 1.78; Cl22 3.57 1.45 2.66; N23 0.04 1.03 2.30; H24 4.54 1.05 1.83; Hf(s) 0.00 1.09 0.37; Hf(s) 0.80 -2.06 -0.04; Hf(s) 3.11 1.85 -0.11"}}, "notes": ["HCl* has no energy, as it relaxed to Cl* + H*.", "Whatever has over nine atoms other than H is in a wider cell than the rest. Each energy is taken against its own cell's clean slab."], "doubts": ["Some of these results are doubtful; see the notes after them."], "notes_on_the_results": {"doubts": ["HfCp2N* has a ring that lies on the slab, and holds its Hf by only one carbon, so it's well on the way to splitting."]}, "run_times": ["a search for a fragment's poses with the learned potential PET-MAD (143 atoms): 1,266 s on 16 vCPUs (AMD EPYC).", "a search for a step's saddles with the learned potential PET-MAD (144 atoms): 2,810 s on 16 vCPUs (AMD EPYC).", "rev-vdW-DF2 search for a saddle and its ends in our DFT code, with the learned potential PET-MAD choosing the steps, 2 runs (144 atoms): 4,434 to 37,555 s each on 16 vCPUs (AMD EPYC, Intel Xeon).", "rev-vdW-DF2 relaxation of a slab in our DFT code (120 atoms): 125 s on 16 vCPUs (AMD EPYC).", "a run of our DFT code that needed more memory, 2 runs (120 to 144 atoms): 345 to 2,035 s each on 16 vCPUs (AMD EPYC).", "rev-vdW-DF2 single point on a slab in our DFT code, with a search for lower electronic states, 2 runs (120 to 144 atoms): 709 to 1,102 s each on 32 vCPUs (AMD EPYC, Intel Xeon).", "r²SCAN+rVV10 single point on a slab in our DFT code, with a search for lower electronic states (120 atoms): 994 s on 16 vCPUs (Intel Xeon).", "optB88-vdW single point on a slab in our DFT code, with a search for lower electronic states (120 atoms): 323 s on 16 vCPUs (Intel Xeon).", "RPBE single point on a slab in our DFT code, with a search for lower electronic states (120 atoms): 226 s on 16 vCPUs (Intel Xeon).", "rev-vdW-DF2 single point on a slab in our DFT code, with a search for lower electronic states (120 atoms): 122 s on 16 vCPUs (AMD EPYC).", "searches for saddles and their ends with a learned potential, and not DFT (144 atoms): 36 s on one shared H100.", "rev-vdW-DF2 relaxation of a held top in our DFT code, with the learned potential PET-MAD choosing the steps, 2 runs (144 atoms): 571 to 945 s each on 16 vCPUs (AMD EPYC, Intel Xeon).", "rev-vdW-DF2 search for a saddle and its ends in our DFT code, with the learned potential PET-MAD choosing the steps (144 atoms): 17,534 s on 32 vCPUs (AMD EPYC).", "r²SCAN+rVV10 single point on a slab in our DFT code, with a search for lower electronic states (144 atoms): 950 s on 32 vCPUs (AMD EPYC).", "optB88-vdW single point on a slab in our DFT code, with a search for lower electronic states (144 atoms): 788 s on 32 vCPUs (AMD EPYC).", "RPBE single point on a slab in our DFT code, with a search for lower electronic states (144 atoms): 842 s on 32 vCPUs (AMD EPYC).", "rev-vdW-DF2 force constants of an adsorbate by finite differences in our DFT code, 4 runs (144 atoms): 2,874 to 4,703 s each on 16 vCPUs (AMD EPYC, Intel Xeon)."]}